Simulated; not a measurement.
{"formula": "BaAg6F12", "space_group": "R-3m", "property": "band gap", "method": {"name": "HSE06, without phonons or spin–orbit coupling", "program": "dft", "known_error": "We have no test on such magnets, and in our tests on 44 magnetic insulators of 3d metals HSE06 missed the measured gap by 0.7 eV on average."}, "notes": ["Coordinates of k are in the reciprocal axes of the conventional cell.", "The remaining notes are on the crystal's structure and ground state.", "r²SCAN can choose the wrong magnetic order, or give one to a crystal that really has none."], "structure": {"cell": {"a": 11.187, "c": 7.666}, "sites": [["Ag", "18h", 0.1249, 0.8751, 0.6556], ["Ba", "3a", 0, 0, 0], ["F", "18f", 0.2468, 0, 0], ["F", "18h", 0.0824, 0.9176, 0.3244]], "relaxed_in": "r²SCAN", "starting_structure": "a calculated one from the Alexandria database"}, "values": {"band_gap_eV": 0.51, "gap_type": "indirect", "valence_top_at": "zone-boundary point k = (0.5, 0, 0.5)", "conduction_bottom_at": "Γ", "least_direct_gap_eV": 0.55, "least_direct_gap_at": "Γ", "sizes_of_the_largest_moments_within_atomic_spheres_μB": {"Ag": 0.47, "F": 0.13}}, "ground_state": {"method": "r²SCAN", "program": "dft", "energy_above_hull_meV_per_atom": 16, "band_gap_eV": 0.13, "magnetic_order": "antiferromagnetic"}, "run_times": {"this_property": ["HSE06 single point with band energies, 2 runs (19 atoms, 3×3×3 k-mesh, spin-polarised): 1.7 min (bands at 6 k-points) and 2.1 min (bands at 12 k-points) on 16 vCPUs (AMD EPYC).", "PBEsol+U single point, 2 runs (19 atoms, 3×3×3 k-mesh, spin-polarised): 22 to 24 s each on 4 vCPUs (AMD EPYC).", "PBEsol+U search for the lowest filling of the orbitals (19 atoms, 3×3×3 k-mesh, spin-polarised, light settings): 40 s on 4 vCPUs (AMD EPYC).", "HSE06 single point with band energies (19 atoms, 3×3×3 k-mesh, bands at 12 k-points, spin-polarised): 9.4 min on 16 vCPUs (AMD EPYC).", "Together these used 3.6 vCPU-hours."]}}